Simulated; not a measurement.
{"material": "amorphous SiO₂/largely crystalline HfO₂ with an oxide layer of 75% Zr and 25% P", "family": "dipole layers between amorphous silica and largely crystalline hafnia", "design": {"dopant": "P", "codopant": "Zr", "share": 75}, "added_cations_1e14_per_cm2": {"P": 1.81, "Zr": 5.44}, "method": "Learned potentials made this structure. NEP89 quenched the two films, and PET-MAD relaxed them, and then, with every mass set to 25 u, melted the middle of the stack at 5000 K, held it at 3200 K for 4.5 ps, cooled it to 1400 K in 9 ps and then to 100 K, and relaxed it. r²SCAN at 500 eV (PAW, Γ point, dipole correction) then relaxed it for up to 12 steps, towards 0.12 eV/Å. Atoms tagged 0 stayed where the potentials put them, and those tagged 2 moved as one body. The undoped stacks' and crystalline oxides' values were calculated beforehand in the DFT code, with the same PAW files. A threshold shift is the vacuum step of a blank, which is the same stack with a layer of HfO₂, less this stack's. In trials with P alone, no chain of bonds joined the silica to the hafnia in 3 of 16 cells. The shift of such a cell is that of two separate faces with the oxide between them, and not of a bonded gate stack.", "check_against_measurements": "This method missed its check: for six elements, differences between mean shifts were 0.32 V off, where 0.25 was allowed and predicting no change gives 0.44. That supports a large change's direction, and not its size. The other quantities are unchecked. No measured shift was compared for P. No measured shift was compared for Zr.", "limits": "There is no silicon channel, gate metal or fixed charge, and the layer was put at the interface by hand. The potentials have no explicit long-range electrostatics. PET-MAD's energies favour large dipoles more than r²SCAN's do, so it probably exaggerates differences between layers. The slab's free faces can set its gap. The melt's height is fixed by an assumed volume for each oxide, which the added thickness mostly repeats.", "note": "This is one small glass. Its step scatters from glass to glass by 0.6 to 1.2 V, depending on the layer, so only the mean of many is a prediction. A state's shares are as the DFT code divides it among the atoms, and another division would give other shares.", "zero_of_the_shifts": "The blank only adds HfO₂ to HfO₂, which should shift nothing, yet its vacuum step lies 0.26 ± 0.05 V from that of the stack with no layer, for an unknown cause. So the zero of these shifts is unsure by about that much, and those from the blank were mostly more negative than the measured ones. This layer's mean shift is negative from the blank and positive from the stack with no layer, so the calculation doesn't show which way it moves a threshold.", "threshold_shift_of_all_cells_V": {"mean": -0.114, "standard_error": 0.075, "cells": 125, "mean_from_the_stack_with_no_layer": 0.138}, "r2SCAN": {"vacuum_step_hafnia_less_silica_eV": -1.494, "slab_gap_eV": 4.388, "highest_filled_state_shares": {"Si": 0.01, "O": 0.95, "Hf": 0.04, "Zr": 0.0, "P": 0.0}, "lowest_empty_state_shares": {"Si": 0.0, "O": 0.39, "Hf": 0.61, "Zr": 0.0, "P": 0.0}, "threshold_shift_V": -0.338, "largest_force_left_eV_per_angstrom": 0.087, "dopants": {"P": {"effective_coordination_number": 3.96, "oxygen_bond_angstrom": 1.538, "share_of_its_oxygens_on_Si": 0.38, "share_of_its_oxygens_on_Hf": 0.5}, "Zr": {"effective_coordination_number": 4.17, "oxygen_bond_angstrom": 2.008, "share_of_its_oxygens_on_Si": 0.61, "share_of_its_oxygens_on_Hf": 0.22}}, "Si_O_Si_bridges": 39, "oxygens_on_one_Si": 18, "O_O_bonds": 0}, "structure_from_the_learned_potentials": {"cell_angstrom": [10.5, 10.5, 30.0], "elements": "Si O O O O Si O Si O O O O O O O O Si O O O O Si Si O Si Si Si Si O O O O O O O O O Si O O O Si Si O O O Si O Si Si Si Si O O Si O O O O O O O Si Si O O Si Si O Si O O Hf O O O Hf O O Hf O Hf Hf Hf O O O Hf Hf Hf O O O O O O O O O O O Hf O Hf Hf O O O Hf Hf O Hf O Hf O O O O O Hf Hf O O O O O Hf O O O O Hf Hf O Hf O O O O O O O Hf Hf Zr O O O O O Zr O O O O O O O Zr O O Zr P O O P Zr O Zr", "tags": "1111100110011010000000000111011101111111110010011001101101101011000000012121111111212112121212121221222211211111112122222122211122122111222212221111111111111111111111111", "positions_angstrom": [[2.664, 9.715, 11.114], [4.505, 8.094, 13.33], [2.702, 2.734, 14.039], [2.739, 8.118, 10.92], [4.025, 10.436, 10.59], [8.188, 0.898, 7.007], [1.486, 5.811, 5.358], [7.679, 3.304, 15.05], [1.583, 6.351, 12.334], [5.612, 6.841, 7.354], [10.018, 4.666, 8.617], [6.355, 4.412, 11.675], [1.025, 4.07, 15.459], [2.063, 1.444, 7.978], [8.719, 8.98, 10.517], [3.98, 1.221, 6.029], [5.26, 0.381, 6.6], [0.76, 6.857, 7.673], [5.217, 0.581, 8.201], [10.128, 4.132, 6.111], [8.543, 2.496, 7.334], [6.962, 6.324, 8.153], [1.515, 7.2, 6.267], [6.756, 0.891, 6.195], [4.861, 9.972, 9.309], [2.57, 6.508, 11.055], [7.924, 4.076, 11.983], [10.169, 4.88, 15.76], [9.312, 0.175, 6.033], [8.873, 5.386, 11.833], [6.265, 7.037, 11.667], [4.043, 5.776, 11.029], [3.102, 7.544, 6.481], [9.61, 8.482, 12.834], [3.913, 10.238, 18.1], [0.409, 2.19, 12.125], [6.262, 9.445, 9.899], [2.61, 4.006, 15.067], [1.536, 10.31, 10.136], [10.276, 1.516, 9.631], [6.313, 5.618, 9.458], [4.266, 10.295, 16.551], [1.259, 4.335, 6.071], [4.125, 8.691, 8.616], [1.676, 5.823, 9.873], [7.865, 5.227, 7.288], [2.407, 1.551, 6.348], [7.058, 9.274, 12.692], [6.085, 7.964, 12.983], [0.943, 5.465, 8.494], [9.067, 4.085, 7.366], [7.716, 9.151, 9.283], [2.333, 10.266, 12.598], [0.387, 9.993, 7.897], [8.566, 9.449, 12.062], [9.889, 5.875, 14.507], [1.448, 0.438, 5.652], [9.022, 0.508, 11.984], [4.872, 8.94, 15.943], [7.754, 7.709, 8.586], [8.535, 2.908, 11.02], [8.077, 10.421, 8.352], [5.682, 5.712, 10.953], [9.675, 1.764, 11.15], [0.643, 8.482, 5.714], [5.111, 9.277, 6.276], [0.287, 9.986, 6.274], [4.492, 8.036, 7.159], [2.027, 2.975, 5.614], [0.948, 0.635, 8.898], [1.867, 4.512, 7.574], [7.984, 3.487, 13.493], [8.502, 9.725, 23.104], [8.752, 6.29, 20.936], [4.621, 9.718, 24.59], [9.098, 0.962, 19.096], [10.474, 0.978, 20.575], [7.033, 6.335, 17.28], [0.548, 0.757, 15.234], [2.232, 6.162, 19.392], [8.733, 9.575, 20.967], [4.864, 7.827, 20.521], [0.667, 0.964, 24.201], [2.323, 9.475, 19.166], [7.386, 0.976, 22.82], [0.816, 2.785, 20.531], [10.283, 5.893, 17.009], [5.918, 0.971, 24.214], [7.508, 6.151, 19.229], [3.259, 6.209, 23.109], [3.788, 9.699, 20.826], [1.812, 9.711, 24.628], [3.512, 6.166, 21.017], [4.621, 6.213, 24.591], [3.531, 7.763, 19.046], [1.813, 6.208, 24.628], [4.292, 2.298, 18.756], [7.066, 6.225, 24.642], [1.816, 2.71, 24.627], [8.686, 4.402, 19.141], [4.671, 4.468, 22.626], [0.669, 7.962, 24.205], [4.667, 0.966, 22.629], [0.668, 4.461, 24.204], [2.349, 2.858, 18.945], [8.94, 7.957, 18.81], [4.624, 2.72, 24.583], [6.039, 2.758, 20.859], [7.523, 2.635, 19.495], [10.118, 7.886, 20.5], [3.11, 5.381, 14.395], [4.623, 1.18, 20.347], [6.023, 6.116, 20.637], [10.179, 4.448, 20.485], [9.914, 0.976, 22.617], [3.422, 2.863, 20.992], [9.918, 7.97, 22.621], [4.671, 7.961, 22.632], [9.871, 9.725, 24.575], [5.918, 4.471, 24.216], [8.504, 6.224, 23.109], [1.04, 7.773, 18.746], [7.389, 7.973, 22.824], [7.067, 2.722, 24.636], [7.064, 9.722, 24.633], [6.459, 0.59, 19.755], [4.868, 4.383, 20.482], [6.245, 4.372, 18.851], [2.14, 0.961, 22.812], [9.872, 6.219, 24.582], [8.852, 2.684, 21.033], [8.502, 2.725, 23.105], [3.257, 9.712, 23.111], [2.007, 0.928, 19.638], [7.828, 9.776, 19.183], [0.797, 6.214, 20.821], [9.916, 4.473, 22.62], [2.145, 7.96, 22.819], [7.389, 4.478, 22.825], [2.141, 4.461, 22.814], [1.118, 4.546, 18.902], [9.874, 2.721, 24.577], [5.92, 7.968, 24.218], [3.257, 2.713, 23.106], [0.068, 7.837, 16.791], [6.726, 7.265, 14.32], [1.528, 1.911, 17.254], [1.052, 9.945, 17.37], [8.839, 8.328, 16.024], [4.576, 6.419, 16.411], [3.52, 7.249, 14.941], [8.956, 3.813, 15.904], [6.418, 8.278, 19.339], [3.468, 3.72, 16.408], [7.058, 2.136, 17.563], [7.247, 10.184, 17.01], [6.314, 3.949, 15.565], [1.705, 7.782, 15.611], [10.148, 6.574, 12.747], [7.556, 1.607, 15.251], [5.317, 1.006, 16.154], [6.886, 7.923, 16.142], [1.452, 0.633, 16.461], [2.851, 0.266, 15.788], [0.809, 9.546, 20.618], [6.825, 1.086, 16.514], [5.148, 4.651, 17.035], [3.655, 4.776, 18.848], [1.514, 1.322, 13.475]]}, "structure_after_r2SCAN": {"cell_angstrom": [10.5, 10.5, 30.0], "elements": "Si O O O O Si O Si O O O O O O O O Si O O O O Si Si O Si Si Si Si O O O O O O O O O Si O O O Si Si O O O Si O Si Si Si Si O O Si O O O O O O O Si Si O O Si Si O Si O O Hf O O O Hf O O Hf O Hf Hf Hf O O O Hf Hf Hf O O O O O O O O O O O Hf O Hf Hf O O O Hf Hf O Hf O Hf O O O O O Hf Hf O O O O O Hf O O O O Hf Hf O Hf O O O O O O O Hf Hf Zr O O O O O Zr O O O O O O O Zr O O Zr P O O P Zr O Zr", "tags": "1111100110011010000000000111011101111111110010011001101101101011000000012121111111212112121212121221222211211111112122222122211122122111222212221111111111111111111111111", "positions_angstrom": [[2.676, 9.728, 11.122], [4.834, 8.198, 13.44], [3.147, 2.791, 13.976], [2.766, 8.119, 11.01], [4.026, 10.452, 10.581], [8.188, 0.898, 7.007], [1.486, 5.811, 5.358], [8.19, 3.3, 15.125], [1.734, 6.195, 12.329], [5.612, 6.841, 7.354], [10.018, 4.666, 8.617], [6.508, 4.446, 11.75], [1.566, 4.146, 15.452], [2.063, 1.444, 7.978], [8.795, 9.031, 10.471], [3.98, 1.221, 6.029], [5.26, 0.381, 6.6], [0.76, 6.857, 7.673], [5.217, 0.581, 8.201], [10.128, 4.132, 6.111], [8.543, 2.496, 7.334], [6.962, 6.324, 8.153], [1.515, 7.2, 6.267], [6.756, 0.891, 6.195], [4.861, 9.972, 9.309], [2.671, 6.488, 11.044], [8.08, 4.102, 12.043], [10.685, 4.902, 15.773], [9.312, 0.175, 6.033], [9.015, 5.416, 11.863], [6.439, 7.048, 11.715], [4.175, 5.824, 11.03], [3.102, 7.544, 6.481], [9.848, 8.48, 12.742], [4.513, 10.242, 18.199], [0.576, 2.288, 12.174], [6.265, 9.433, 9.901], [3.146, 4.061, 15.028], [1.541, 10.274, 10.123], [10.359, 1.575, 9.66], [6.384, 5.622, 9.488], [4.853, 10.329, 16.649], [1.259, 4.335, 6.071], [4.125, 8.691, 8.616], [1.76, 5.846, 9.835], [7.865, 5.227, 7.288], [2.407, 1.551, 6.348], [7.31, 9.313, 12.7], [6.381, 7.996, 13.029], [0.943, 5.465, 8.494], [9.067, 4.085, 7.366], [7.726, 9.153, 9.287], [2.401, 10.338, 12.6], [0.387, 9.993, 7.897], [8.792, 9.472, 12.024], [10.256, 5.874, 14.548], [1.448, 0.438, 5.652], [9.26, 0.522, 12.007], [5.457, 8.976, 16.031], [7.754, 7.709, 8.586], [8.661, 2.924, 11.081], [8.077, 10.421, 8.352], [5.818, 5.736, 11.005], [9.841, 1.82, 11.205], [0.643, 8.482, 5.714], [5.111, 9.277, 6.276], [0.287, 9.986, 6.274], [4.492, 8.036, 7.159], [2.027, 2.975, 5.614], [0.948, 0.635, 8.898], [1.867, 4.512, 7.574], [8.257, 3.521, 13.547], [9.174, 9.753, 23.218], [9.39, 6.336, 21.026], [5.294, 9.746, 24.704], [9.761, 0.992, 19.197], [11.117, 0.993, 20.688], [7.535, 6.463, 17.408], [1.127, 0.827, 15.344], [2.865, 6.184, 19.512], [9.397, 9.617, 21.065], [5.503, 7.866, 20.642], [1.34, 0.991, 24.315], [2.937, 9.494, 19.258], [8.059, 1.004, 22.935], [1.46, 2.814, 20.67], [10.796, 5.891, 17.045], [6.591, 0.999, 24.329], [8.12, 6.173, 19.312], [3.932, 6.237, 23.224], [4.44, 9.742, 20.936], [2.485, 9.739, 24.743], [4.158, 6.174, 21.127], [5.294, 6.24, 24.706], [4.167, 7.784, 19.179], [2.486, 6.236, 24.743], [4.895, 2.29, 18.857], [7.739, 6.252, 24.757], [2.489, 2.738, 24.742], [9.323, 4.444, 19.246], [5.344, 4.496, 22.741], [1.342, 7.99, 24.32], [5.34, 0.994, 22.743], [1.341, 4.489, 24.319], [2.954, 2.86, 19.07], [9.608, 8.021, 18.87], [5.297, 2.748, 24.698], [6.692, 2.793, 20.96], [8.167, 2.68, 19.589], [10.76, 7.915, 20.609], [3.615, 5.459, 14.366], [5.292, 1.206, 20.463], [6.655, 6.139, 20.723], [10.818, 4.474, 20.594], [10.587, 1.003, 22.731], [4.079, 2.881, 21.102], [10.591, 7.998, 22.736], [5.344, 7.989, 22.746], [10.544, 9.753, 24.689], [6.591, 4.499, 24.331], [9.177, 6.252, 23.224], [1.666, 7.782, 18.861], [8.062, 8.001, 22.938], [7.74, 2.75, 24.751], [7.737, 9.75, 24.748], [7.116, 0.632, 19.848], [5.511, 4.411, 20.588], [6.874, 4.388, 18.944], [2.813, 0.989, 22.927], [10.545, 6.247, 24.697], [9.498, 2.716, 21.134], [9.175, 2.753, 23.22], [3.93, 9.74, 23.226], [2.59, 0.943, 19.733], [8.484, 9.82, 19.278], [1.442, 6.243, 20.945], [10.589, 4.501, 22.735], [2.818, 7.988, 22.934], [8.062, 4.506, 22.94], [2.814, 4.488, 22.929], [1.735, 4.574, 19.017], [10.547, 2.749, 24.691], [6.593, 7.996, 24.333], [3.93, 2.741, 23.221], [0.577, 7.846, 16.95], [7.109, 7.301, 14.335], [2.154, 1.961, 17.346], [1.651, 9.993, 17.47], [9.386, 8.316, 16.06], [5.051, 6.414, 16.517], [4.004, 7.28, 15.066], [9.545, 3.749, 15.882], [7.095, 8.337, 19.554], [4.042, 3.76, 16.349], [7.72, 2.122, 17.673], [7.851, 10.18, 17.092], [6.895, 3.971, 15.76], [2.222, 7.792, 15.796], [10.341, 6.556, 12.763], [8.115, 1.605, 15.331], [5.917, 1.038, 16.299], [7.435, 7.971, 16.156], [2.054, 0.679, 16.555], [3.448, 0.302, 15.894], [1.47, 9.554, 20.756], [7.431, 1.091, 16.624], [5.655, 4.67, 17.146], [4.272, 4.776, 18.945], [1.8, 1.478, 13.488]]}, "run_times": ["melt and quench of 2 cells with the learned potential PET-MAD, 64 runs (169 atoms): 2,249 to 5,240 s each on 4 vCPUs (AMD EPYC, Intel Xeon).", "r²SCAN relaxation, 126 runs (169 atoms): 118 to 813 s each on 16 vCPUs (AMD EPYC, Intel Xeon).", "HSE06 single point, 3 runs (169 atoms): 500 to 731 s each on 16 vCPUs (AMD EPYC)."]}